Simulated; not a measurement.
{"formula": "Au6InGa", "space_group": "P4/mmm", "property": "plasma frequency and Fermi velocity", "method": {"name": "r²SCAN", "program": "The DFT code and BoltzTraP2 26.3.1", "known_error": "In our tests on 28 metals, its plasma frequencies missed the measured ones by 13% in the median and were mostly too high, most of all in the magnets Fe and FeSn, at 1.7 and 2.6 times the measured."}, "notes": ["BoltzTraP2 interpolated the bands from 864 irreducible k-points. The sums over the Fermi surface are at 300 K, without spin–orbit coupling. The plasma frequency is Drude's, unscreened. All electrons are taken to have one mean free path λ, which isn't calculated. Correlations that make electrons heavier are left out."], "values": {"plasma_frequency_eV": 7.53, "rms_fermi_velocity_1e5_m_per_s": 11.1, "resistivity_times_mean_free_path_1e-16_ohm_m2": 9.85, "lowest_plasma_frequency_eV": 7.46, "highest_plasma_frequency_eV": 7.57, "resistivity_times_mean_free_path_along_best_axis_1e-16_ohm_m2": 9.75, "resistivity_times_mean_free_path_along_worst_axis_1e-16_ohm_m2": 10.0}, "structure": {"cell": {"a": 4.186, "c": 8.12}, "sites": [["Au", "1a", 0, 0, 0], ["Au", "1b", 0, 0, 0.5], ["Au", "4i", 0, 0.5, 0.2578], ["In", "1c", 0.5, 0.5, 0], ["Ga", "1d", 0.5, 0.5, 0.5]], "relaxed_in": "r²SCAN", "starting_structure": "a calculated one from the Alexandria database"}, "ground_state": {"method": "r²SCAN", "program": "dft", "energy_above_hull_meV_per_atom": 66, "magnetic_order": "none"}, "notes_on_the_results": {"notes": ["The plasma frequency is 7.57 eV in the ab plane and 7.46 along c, with a root mean square of 7.53. On their own k-mesh, these sums have 0.31 states per eV and atom at the Fermi level.", "The resistivity times λ is 9.75 × 10⁻¹⁶ Ω m² in the ab plane and 10.0 along c, with a harmonic mean of 9.85."]}, "run_times": {"this_property": ["r²SCAN single point with band energies, 2 runs (8 atoms, 294 k-points): 17 s (bands at 65 k-points) and 26 s (bands at 147 k-points) on 4 vCPUs (AMD EPYC).", "r²SCAN single point with band energies, 5 runs (8 atoms, 294 k-points): from 10 s (bands at 320 k-points) to 16 s (bands at 864 k-points) on 16 vCPUs (AMD EPYC), summing to 66 s.", "BoltzTraP2, band interpolation and Boltzmann transport, 4 runs (8 atoms, 5 bands): from 14 s (147 irreducible k-points) to 22 s (864 irreducible k-points) on 4 vCPUs (AMD EPYC), summing to 70 s.", "Together these used 25 vCPU-minutes."]}}